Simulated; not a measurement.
{"film": "amorphous Ga–Zn oxide (Ga:Zn = 5:1)", "defect": "two H in an oxygen vacancy", "method": "Plane-wave PAW DFT in VASP 6.6.1, with the potentials In_d, Ga_d_GW, Zn, O and H, at 450 eV, in a periodic amorphous cell of about 72 metal atoms, made self-consistent at the one k-point (¼, ¼, ¼). Each run begins with a rough one in PBEsol, which in a charged cell gives a BRMIX warning, as it starts from neutral atoms. Every run is a single point at a structure that r²SCAN relaxed in our DFT code, in a cell that a learned potential had quenched. A defect's structure is a minimum from a search about one site. It needn't be the lowest there, nor its charge the stable one. The cell has one defect for about 100 O, and a uniform background cancels any charge. Its O are matched to the perfect film's by the least movement, which also names any vacant site, and a distance from the defect is from the nearest of that site and its H. r²SCAN and LAK are meta-GGAs, and HSE06 is a screened hybrid. A quadrupole coupling, as NMR sees it, is C_Q = eQV_zz/h, where V_zz is the largest principal value in size of the electric field gradient at the nucleus, with the atoms at rest and no spin. η is that tensor's asymmetry, from 0 to 1, and near 1 the sign of C_Q means little. Q is 2.85783 for ²H, −25.58 for ¹⁷O, 772 for ¹¹⁵In, 107 for ⁷¹Ga and 122 for ⁶⁷Zn, in mb (Pyykkö, Mol. Phys. 116, 1328, 2018), the last good to 8%. The cores are frozen, so their polarisation is left out. The atoms described are any H, any hydroxyl's O, the nearest metal to any H on metal and, where electrons are trapped, the nearby metal or pair of metals whose spheres gain most s electrons in r²SCAN. Beside an H, those must also match the metals that hold the electrons in our DFT code. If that leaves no O or no metal, the most changed one is added, which is that within 4 Å whose 1s level the defect moves most, up or down. In, Ga and Zn count as bonded to O within 2.65, 2.35 and 2.5 Å, and to H within 2.45, 2.2 and 2.25, and H to O within 1.3.", "film's_making": "The film is modelled by 8 cubic, periodic and stoichiometric cells of 174 atoms, with no surface and no hydrogen of their own. A learned potential cooled each from a melt, at 10 K/ps from 1,900 to 700 K, at no pressure. r²SCAN relaxed the cells to zero pressure, though a cube keeps a shear stress of about 1 GPa, and aged them: it put a vacancy (neutral, and +2) or a proton at each O, or a hydride beside each metal atom, relaxed, undid that and relaxed again, and kept any form that was over 0.04 eV lower with no O–O or metal–metal bond. A wider search can still find lower ones. A sputtered or ALD film isn't made so, and its structure may differ.", "known_errors": "Against PySCF's r²SCAN with all electrons in 11 small molecules, the gradients at In, Ga and Zn were on average 10 to 12% too small with the usual potentials, and 2 to 4% with semicore ones, which free the next s and p shells. With either they were about 4% too small at O, and 3% too large at H. In four cells of amorphous InGaZnO₄, semicore potentials raised In's by 10%, Ga's by 9% and Zn's by 4%. No value here is corrected for that. In five defects' cells with the usual potentials, a cutoff of 600 eV or four k-points moved an element's in r²SCAN by under 1% on average. No larger cell was tried, and no second code has repeated a film.", "lab_check": "Against seven measured couplings of Zn, Ga and O in crystalline oxides and hydroxides, r²SCAN's median miss was 20%, which misses our bar of 15%, LAK's 20% and HSE06's 18%. r²SCAN's were 20 to 26% too small at three Ga, 43% at the one Zn, and up to 17% too large at three O. With semicore potentials, which we tried afterwards, its median miss was 18%. We found none at In or H, or in a film.", "series": "Quadrupole couplings: pairs of H in oxygen vacancies in amorphous Ga–Zn oxide (Ga:Zn = 5:1)", "cell": {"name": "cell 2, site 108", "atoms_with_no_defect": "Ga60 Zn12 O102", "side_Å": 12.89, "film's_density_g/cm³": 5.2}, "charge": "0", "hydrogen_is": "two H on metals", "metals_about_the_vacant_site_in_the_perfect_film": "Ga3", "atoms_within_4_Å_of_the_defect_or_described_below,_by_their_numbers_in_this_cell,_xyz_in_Å": "the vacant site: 0.39 0.59 -0.40; H 173: 0.00 0.00 0.00; H 174: 0.22 1.96 -1.21; Ga 8: 1.82 1.88 -1.15; Ga 47: -1.17 1.07 -0.58; Ga 20: 0.87 0.17 1.49; O 157: 2.35 0.94 0.36; O 74: -2.07 2.65 -1.07; O 117: -0.76 -0.69 2.28; O 153: 2.26 1.36 -2.80; O 88: -2.10 1.27 1.00; Ga 4: -1.44 4.07 -2.05; O 85: 2.48 3.44 -0.42; O 127: -0.46 3.53 -3.47; O 125: -2.31 0.06 -1.66; O 107: 0.48 -2.80 0.56; O 123: 1.73 -1.29 2.22; O 119: 1.14 1.79 2.38; O 82: -0.40 5.03 -0.88; O 104: 1.62 -1.49 -2.46; O 137: -0.29 0.32 -3.89; Ga 15: -0.45 -2.48 2.11; Ga 35: -2.46 0.07 2.33; Zn 71: 1.46 5.07 -0.64; Ga 27: 1.49 -0.15 -3.60; Ga 51: 2.53 2.74 1.42; Zn 61: -0.42 2.02 -4.81; Ga 41: -1.65 -0.70 -3.23; Ga 38: 2.39 -2.67 1.00; O 133: 3.55 -1.66 -0.06; Ga 23: -3.24 2.74 0.48", "nuclei": [{"nucleus": "²H of atom 173", "is": "an H on metal", "neighbours_(and_how_many_O_each_metal_has)": "Ga at 1.69 Å (3 O), Ga at 1.73 Å (4 O); nearest O at 2.50 and 2.56 Å", "C_Q_MHz": {"r²SCAN": 0.068, "LAK": 0.071, "HSE06": 0.071}, "η": {"r²SCAN": 0.27, "LAK": 0.26, "HSE06": 0.28}}, {"nucleus": "²H of atom 174", "is": "an H on metal", "neighbours_(and_how_many_O_each_metal_has)": "Ga at 1.61 Å (3 O), Ga at 1.76 Å (3 O); nearest O at 2.40 and 2.65 Å", "C_Q_MHz": {"r²SCAN": 0.091, "LAK": 0.094, "HSE06": 0.093}, "η": {"r²SCAN": 0.17, "LAK": 0.17, "HSE06": 0.17}}, {"nucleus": "¹⁷O of atom 137", "is": "the most changed O within 4 Å", "neighbours_(and_how_many_O_each_metal_has)": "Ga at 1.82 Å (4 O), Ga at 1.87 Å (4 O), Zn at 1.93 Å (4 O)", "from_the_defect_Å": 3.18, "in_the_perfect_film": "Ga at 1.81 Å (4 O), Ga at 1.85 Å (4 O), Zn at 1.99 Å (4 O)", "moved_from_there_Å": 0.33, "in_the_perfect_film_in_r²SCAN": {"C_Q_MHz": 5.61, "η": 0.48}, "C_Q_MHz": {"r²SCAN": 5.92, "LAK": 5.52, "HSE06": 6.1}, "η": {"r²SCAN": 0.32, "LAK": 0.31, "HSE06": 0.33}}, {"nucleus": "⁷¹Ga of atom 47", "is": "the nearest metal to an H on metal", "neighbours": "O at 1.85, 1.86 and 1.88 Å; H at 1.69 and 1.76 Å; nearest metal Ga at 2.86 Å", "from_the_defect_Å": 1.64, "in_the_perfect_film": "O at 1.79, 1.82, 1.83 and 1.83 Å; nearest metal Ga at 2.77 Å", "moved_from_there_Å": 0.2, "in_the_perfect_film_in_r²SCAN": {"C_Q_MHz": 14.2, "η": 0.95}, "C_Q_MHz": {"r²SCAN": -11.1, "LAK": -11.2, "HSE06": -11.6}, "η": {"r²SCAN": 0.55, "LAK": 0.54, "HSE06": 0.56}}, {"nucleus": "⁷¹Ga of atom 8", "is": "the nearest metal to an H on metal", "neighbours": "O at 1.78, 1.84 and 1.85 Å; H at 1.61 Å; nearest metal Ga at 2.80 Å", "from_the_defect_Å": 1.61, "in_the_perfect_film": "O at 1.77, 1.84, 1.86 and 1.88 Å; nearest metal Ga at 2.70 Å", "moved_from_there_Å": 0.38, "in_the_perfect_film_in_r²SCAN": {"C_Q_MHz": -24.7, "η": 0.97}, "C_Q_MHz": {"r²SCAN": -18.6, "LAK": -18.7, "HSE06": -19.6}, "η": {"r²SCAN": 0.34, "LAK": 0.3, "HSE06": 0.28}}], "other_atoms_within_4_Å": {"columns": "the atom (and its neighbours), its distance from the defect in Å, C_Q in MHz in the perfect film in r²SCAN, the same here in r²SCAN, LAK and HSE06, and η here in r²SCAN", "rows": ["Ga 20 (4 O and 1 H, was 5 O) 1.73 -17.2 -10.6 -10.6 -11.3 0.84", "O 157 (Ga3Zn) 2.14 -1.34 2.19 2.03 2.25 0.65", "O 74 (Ga3) 2.40 4.88 3.63 3.37 3.80 0.30", "O 117 (Ga3) 2.50 5.67 5.52 5.13 5.73 0.17", "O 153 (Ga2Zn) 2.65 5.12 5.40 4.98 5.62 0.34", "O 88 (Ga3) 2.66 4.39 4.21 3.82 4.45 0.59", "Ga 4 (4 O) 2.81 11.9 11.9 11.8 12.4 0.26", "O 85 (Ga2Zn) 2.82 4.12 2.80 2.61 2.96 0.02", "O 127 (Ga2Zn) 2.84 4.42 4.12 3.76 4.30 0.36", "O 125 (Ga3) 2.85 4.41 5.30 4.97 5.47 0.57", "O 107 (Ga3) 2.90 4.59 3.26 3.00 3.38 0.22", "O 123 (Ga3) 3.10 4.11 4.21 4.02 4.34 0.61", "O 119 (Ga3) 3.12 5.24 5.29 4.96 5.50 0.58", "O 82 (GaZn2) 3.15 4.34 5.15 4.76 5.34 0.67", "O 104 (Ga2) 3.18 -5.08 -4.91 -4.54 -5.12 0.91", "Ga 15 (4 O) 3.29 -20.9 23.2 23.5 23.9 0.58", "Ga 35 (4 O) 3.39 20.5 23.0 22.9 23.5 0.78", "Zn 71 (3 O, was 4 O) 3.40 21.6 46.5 47.4 46.8 0.10", "Ga 27 (4 O) 3.43 -20.5 -21.9 -21.8 -23.1 0.33", "Ga 51 (5 O, was 4 O) 3.53 24.4 6.1 6.3 6.5 0.93", "Zn 61 (4 O) 3.66 44.0 -28.3 -28.8 -29.5 0.86", "Ga 41 (4 O) 3.69 30.4 27.5 27.5 28.4 0.35", "Ga 38 (5 O) 3.72 -24.2 11.9 11.8 12.1 0.76", "O 133 (Ga2Zn) 3.89 5.04 4.97 4.67 5.13 0.20", "Ga 23 (5 O) 3.93 -17.3 -15.1 -15.1 -15.7 0.96"]}, "run_times": ["r²SCAN ground state, with core levels and field gradients, in VASP, 2 runs (174 to 175 atoms): 493 to 689 s each on 16 vCPUs (Intel Xeon).", "LAK ground state, with core levels and field gradients, in VASP (175 atoms): 867 s on 16 vCPUs (AMD EPYC).", "HSE06 ground state, with core levels and field gradients, in VASP (175 atoms): 3,948 s on 16 vCPUs (AMD EPYC)."]}